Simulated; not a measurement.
{"series": "CH2CHCH2* → CH2CCH2* + H* on NiSi₂(111)", "what_changes": "the layer that covers the face", "about": "These values are gathered from the members' own records, and the series may have further members that aren't given here. A pair of members is compared in the methods that have both. The methods disagree on it if two put it in opposite orders, each by more than any stated margin, and it's otherwise too close to tell if one is within that margin. Signs are counted likewise. A percentage is null where the mean size is within the margin. Agreement between methods doesn't show that they're right.", "quantities": [{"quantity": "the top above the reactants, in eV", "methods_and_checks": ["Plane-wave PAW DFT. rev-vdW-DF2 made the structures and vibrations, from starts that learned potentials proposed, and r²SCAN+rVV10, optB88-vdW and RPBE are single points on those structures. optB88-vdW is close kin to rev-vdW-DF2, so their agreement shows little. RPBE has no dispersion, so it binds large fragments too weakly, to the slab and to each other. A star marks what is adsorbed. Energies are electronic, with no zero-point energy unless they say so. PET-MAD ran with D3 dispersion. A covered cell keeps its whole layer, and no barrier to getting through that is counted. Against 15 barriers of small molecules on Ru, Rh, Ir and NiAl, derived from measurements (three are those of functionals that match molecular beams, one of them RPBE), the mean absolute error was 0.41 eV (46% of the mean size) in rev-vdW-DF2, 0.50 (55%) in r²SCAN+rVV10, 0.35 (39%) in optB88-vdW and 0.16 (18%) in RPBE. On average rev-vdW-DF2 put the 7 from the gas 0.56 eV (77%) too low, the 5 splittings on the surface 0.29 eV (31%) too low and the 3 recombinations 0.28 eV (22%) too high. In rev-vdW-DF2, 29 differences between them of over 0.2 eV (0.87 on average) were 58% off, and 86% had the right sign. So rev-vdW-DF2 missed our pass mark (0.2 eV and 25%, with differences under 50% off and 85% right in sign). RPBE met it. Trends between faces are barely tested. No measured case had a halogen, a precursor or a large ligand, or was on Mo or a silicide. That check is of clean faces. Among spectators only two values were checked, water's binding among O on Ru and CO's barrier to burning among O on Rh (with 0.44 of a layer, against the measured 0.5), and the mean absolute error was 0.18 eV (20% of the mean size) in rev-vdW-DF2, 0.33 (37%) in r²SCAN+rVV10, 0.18 (21%) in optB88-vdW and 0.27 (30%) in RPBE. These are too few for a pass."], "members": [{"member": "none", "rev-vdW-DF2": 1.29, "r²SCAN+rVV10": 1.21, "optB88-vdW": 1.4, "RPBE": 1.42}, {"member": "Si*, 3 in the cell, or 2.6 a nm²", "note": "Its own record lists doubts.", "rev-vdW-DF2": 1.52, "r²SCAN+rVV10": 1.52, "optB88-vdW": 1.63, "RPBE": 1.44}, {"member": "CH3*, 6 in the cell, or 5.2 a nm²", "rev-vdW-DF2": 1.32, "r²SCAN+rVV10": 1.17, "optB88-vdW": 1.49, "RPBE": 1.55}, {"member": "Ni*, 18 in the cell, or 15.6 a nm²", "rev-vdW-DF2": 1.04, "r²SCAN+rVV10": 0.99, "optB88-vdW": 1.17, "RPBE": 1.26}], "agreement": {"margin": 0.05, "all methods but RPBE": {"on_each_member's_sign": {"agree": 4, "disagree": 0}, "on_each_pair's_order": {"agree": 5, "disagree": 0, "too_close_to_tell": 1}}, "all methods": {"on_each_member's_sign": {"agree": 4, "disagree": 0}, "on_each_pair's_order": {"agree": 3, "disagree": 1, "too_close_to_tell": 2}}, "r²SCAN+rVV10 against rev-vdW-DF2": {"on_each_member's_sign": {"agree": 4, "disagree": 0}, "on_each_pair's_order": {"agree": 5, "disagree": 0, "too_close_to_tell": 1}, "mean_difference": -0.07, "mean_absolute_difference_as_percent_of_the_mean_size": 5.4, "mean_absolute_difference_in_changes_between_members_as_percent_of_their_mean_size": 32.7}, "optB88-vdW against rev-vdW-DF2": {"on_each_member's_sign": {"agree": 4, "disagree": 0}, "on_each_pair's_order": {"agree": 5, "disagree": 0, "too_close_to_tell": 1}, "mean_difference": 0.13, "mean_absolute_difference_as_percent_of_the_mean_size": 10.1, "mean_absolute_difference_in_changes_between_members_as_percent_of_their_mean_size": 13.6}, "RPBE against rev-vdW-DF2": {"on_each_member's_sign": {"agree": 4, "disagree": 0}, "on_each_pair's_order": {"agree": 3, "disagree": 1, "too_close_to_tell": 2}, "mean_difference": 0.125, "mean_absolute_difference_as_percent_of_the_mean_size": 12.8, "mean_absolute_difference_in_changes_between_members_as_percent_of_their_mean_size": 69.4}}}]}